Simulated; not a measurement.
{"formula": "Ba4AuSbI2", "space_group": "P2/m", "property": "relaxed structure and formation energy", "method": {"name": "r²SCAN+rVV10", "program": "dft"}, "notes": ["A learned potential took the relaxation's first steps, and DFT finished it. No distortion of lower symmetry was looked for, except any that an order of spins or orbitals brings, so the crystal may be unstable against one.", "In our tests the cohesive energies of 22 transition metals missed by 0.4 eV per atom on average, and a compound carries its elements' errors in proportion.", "The states at the Fermi level are averaged over about 0.1 eV.", "A label such as Ba1 counts that element's sites, in the structure's order.", "The formation energy is relative to bcc Ba, fcc Au, rhombohedral Sb and solid I₂.", "Our list of phases has no other structure of this formula, so none was compared."], "structure": {"cell": {"a": 8.449, "b": 4.869, "c": 8.837, "beta": 108.55}, "sites": [["Ba", "2m", 0.2536, 0, 0.7779], ["Ba", "2n", 0.2294, 0.5, 0.2148], ["Au", "1a", 0, 0, 0], ["Sb", "1e", 0.5, 0.5, 0], ["I", "1f", 0, 0.5, 0.5], ["I", "1g", 0.5, 0, 0.5]], "relaxed_in": "r²SCAN+rVV10", "before_relaxation": {"source": "a calculated one from the Alexandria database", "space_group": "P2/m", "cell": {"a": 8.578, "b": 4.926, "c": 8.997, "beta": 108.04}, "sites": [["Ba", "2m", 0.2569, 0, 0.7814], ["Ba", "2n", 0.2299, 0.5, 0.2142], ["Au", "1a", 0, 0, 0], ["Sb", "1e", 0.5, 0.5, 0], ["I", "1f", 0, 0.5, 0.5], ["I", "1g", 0.5, 0, 0.5]]}}, "values": {"formation_energy_eV_per_atom": -1.392, "energy_above_hull_meV_per_atom": 47, "cohesive_energy_eV_per_atom": 3.69, "band_gap_eV": 0.0, "states_at_fermi_level_per_eV_per_atom": 0.38, "unenhanced_sommerfeld_coefficient_mJ_per_K2_per_mol_of_atoms": 0.89, "density_g_per_cm3": 5.41, "volume_Å3_per_atom": 43.08, "magnetic_order": "antiferromagnetic", "kind_of_order_is_decided_in_this_method": true, "net_moment_μB_per_formula_unit": 0.0, "formation_energy_with_spin_orbit_eV_per_atom": -1.39, "band_gap_with_spin_orbit_eV": 0.0, "states_at_fermi_level_with_spin_orbit_per_eV_per_atom": 0.26, "dimensions_of_bonding": 3, "is_polar": false, "nearest_neighbours_Å": {"Ba–Au": 3.31, "Ba–Sb": 3.39, "Ba–I": 3.63}, "neighbours": {"Ba1": "1 Au at 3.33 Å, 2 Sb at 3.39 Å and 3 I (2 at 3.63 and 1 at 3.69 Å)", "Ba2": "2 Au at 3.31 Å, 1 Sb at 3.40 Å and 3 I (1 at 3.64 and 2 at 3.72 Å)", "Au": "6 Ba (4 at 3.31 and 2 at 3.33 Å) [octahedron, angles 85 to 95°]", "Sb": "6 Ba (4 at 3.39 and 2 at 3.40 Å) [octahedron, angles 86 to 94°]", "I1": "6 Ba (4 at 3.63 and 2 at 3.64 Å) [IBa₆ octahedron, angles 82 to 98°]", "I2": "6 Ba (2 at 3.69 and 4 at 3.72 Å) [IBa₆ octahedron, angles 82 to 98°]"}, "lowest_mixture_of_other_formulas": [{"formula": "Ba3SbI2", "space_group": "Fddd", "share_of_atoms": 0.75, "formation_energy_eV_per_atom": -1.666, "structure_is_from": "Alexandria"}, {"formula": "BaAu", "space_group": "Pnma", "share_of_atoms": 0.25, "formation_energy_eV_per_atom": -0.756, "structure_is_from": "the Materials Project"}], "energy_above_that_mixture_meV_per_atom": 47}, "notes_on_the_results": {"notes": ["The values with spin–orbit coupling rest on a further run, with no atom moved and the spins started along c. All the others leave it out. The coupling's change in the states at the Fermi level is only rough, above all near a band's edge, since its tetrahedra aren't corrected for the bands' curvature. The states vary steeply with energy near the Fermi level, so their average can be far from the density at that level itself.", "The hull is built from a list of measured and predicted phases of these elements, in the same method. Most of those were relaxed by a learned potential and then loosely by DFT, which in a few left the potential's cell as it was. Unlike the crystal, the competing phases and elements weren't searched for opposed orders of spins that no one atom holds, which could lower some of them.", "Through its 3 I, each Ba shares edges with 3 Ba, and corners with 9 Ba (Ba–I–Ba 82 to 180°). That count leaves out Au and Sb.", "Each spin is spread over several atoms or lies between them. The spin density's absolute value adds up to 1.80 μB per formula unit, and the moments within atomic spheres, without their signs, to 0.49. The state that counts as parallel spins has a net moment of 1.74 μB per formula unit. DFT often gives a metal weak moments that the real one lacks, so this one's may not be real.", "Another opposed order of its spins, which wasn't relaxed, may lie as low, and would have somewhat different moments and bands."], "on_the_method": {"known_error": "On compounds with a large volume per atom in our tests, it missed measured formation enthalpies by 0.06 eV per atom and volumes by 1.7% on average. Its competing phases and elements may have used any of our builds. Put on one zero, their energies agreed within 0.13 meV per atom in nine of ten, but about one magnetic run in fifty ended in another state."}}, "run_times": {"relaxation_and_ground_state": ["The learned potential PET-MAD, first guess at the structure, which DFT may not use (8 atoms): 11 s on 4 vCPUs (Intel Xeon).", "r²SCAN+rVV10 single point, 2 runs (8 atoms): 18 s (96 k-points, light settings) and 33 s (32 k-points, spin-polarised) on 4 vCPUs (Intel Xeon).", "r²SCAN+rVV10 single point, 7 runs (spin-polarised, light settings): from 4 s (8 atoms, 96 k-points) to 43 s (16 atoms, 48 k-points) on 16 vCPUs, summing to 2.0 min.", "r²SCAN+rVV10 relaxation, 4 runs (8 atoms): from 25 s (120 k-points, 7 steps) to 73 s (250 k-points, spin-polarised, 4 steps) on 16 vCPUs (Intel Xeon), summing to 3.0 min.", "r²SCAN+rVV10 single point, 40 runs (spin-polarised): from 11 s (8 atoms, 48 k-points, light settings) to 5.9 min (16 atoms, 144 k-points) on 4 vCPUs (Intel Xeon), summing to 60 min.", "r²SCAN+rVV10 single point, 2 runs (16 atoms, 336 k-points, spin-polarised): 88 s to 7.6 min each on 16 vCPUs (Intel Xeon).", "r²SCAN+rVV10 relaxation (16 atoms, 144 k-points, spin-polarised, 3 steps): 76 s on 16 vCPUs (Intel Xeon).", "r²SCAN+rVV10 single point with band energies (16 atoms, 144 k-points, bands at 126 k-points, spin-polarised): 92 s on 16 vCPUs (Intel Xeon).", "r²SCAN+rVV10 single point with density of states (16 atoms, 30 k-points, 240-point k-mesh for the density of states, spin-polarised): 2.5 min on 16 vCPUs (Intel Xeon).", "r²SCAN+rVV10+SOC single point with density of states (16 atoms, 30 k-points, 240-point k-mesh for the density of states): 30 min on 16 vCPUs (Intel Xeon).", "Together these used 17 vCPU-hours."]}}